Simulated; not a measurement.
{"formula": "La3ScO6", "space_group": "Cmc2_1", "property": "large polarons", "method": {"name": "r²SCAN, by Fröhlich's model and Feynman's solution of it, from the band masses, the Born charges and the vibrations at Γ", "program": "dft", "known_error": "In our tests on six simple semiconductors and halides, the electrons' coupling lay within 20% of the value that follows from measurements in five (listed by Devreese, arXiv:cond-mat/0004497) and was half of it in CuCl (whose measured phonon we took from memory), and holes, edges of d or f bands and compounds of Pb, Bi or Po weren't tested."}, "notes": ["Masses are in electron masses, at the polar phonons' energy from each band edge, and α is the Fröhlich coupling. The model leaves out short-range forces, which can trap a carrier whatever its α.", "Here k is in the reciprocal vectors of the cell that is given.", "The remaining notes are on the crystal's structure and ground state.", "The gap in r²SCAN is typically 20 to 30% too narrow, by our tests."], "structure": {"cell": {"a": 9.439, "b": 11.848, "c": 5.83}, "sites": [["La", "4a", 0, 0.1046, 0], ["La", "8b", 0.1948, 0.393, 0.0387], ["Sc", "4a", 0, 0.3117, 0.5695], ["O", "4a", 0, 0.284, 0.2276], ["O", "4a", 0, 0.4599, 0.7304], ["O", "8b", 0.1539, 0.239, 0.7431], ["O", "8b", 0.1598, 0.0124, 0.2714]], "relaxed_in": "r²SCAN", "starting_structure": "a calculated one from the Alexandria database"}, "values": {"electron_frohlich_coupling": 3.07, "electron_polaron_binding_meV": 198, "electron_polaron_mass_m_e": 2.6, "hole_frohlich_coupling": 5.66, "hole_polaron_binding_meV": null, "hole_polaron_mass_m_e": null, "mean_longitudinal_polar_phonon_meV": 62}, "ground_state": {"method": "r²SCAN", "program": "dft", "energy_above_hull_meV_per_atom": 62, "magnetic_order": "none"}, "notes_on_the_results": {"notes": ["ε∞ is 4.11 and ε₀ is 17.8, and 1/ε∞ − 1/ε₀, as a mean over directions, is 0.187. The longitudinal polar modes that screen most lie between 45 and 80 meV.", "Electrons, at Γ: the conductivity mass is 1.3, and α uses ⟨√m⟩² = 1.2. Summed over the polar modes, α is 3.07, and with a mean phonon of 62 meV the length √(ħ/2mω) is 7.2 Å. The polaron is bound by 198 meV, and its mass is 2.6. Another valley at the zone-boundary point k = (0, 1, 0), 0.13 eV further from the gap, is left out.", "Holes, at a point near k = (0.44, 0, 0): the conductivity mass is 4.3, and α uses ⟨√m⟩² = 4.0. Summed over the polar modes, α is 5.66, and with a mean phonon of 61 meV the length √(ħ/2mω) is 4.0 Å. The polaron is bound by 385 meV, and its mass is 34. With the band's anisotropy, the coupling adds to the polaron's mass, to first order, as α = 6.95 would in a round band. By direction and band, the masses run from about 2.1 to 17 or more, so one mass stands for them only roughly. The polaron's binding and mass count as no value, since so strongly coupled a carrier may well trap itself and hop, which a large polaron's model doesn't describe. Another valley at a point near k = (0, 0.54, 0.29), 0.08 eV further from the gap, is left out. At Γ the valence bands are within 0.03 eV of this edge, which a parabola with that conductivity mass wouldn't be, so the holes' values are rough.", "Each band within 0.12 eV of an edge is calculated out to 0.4 Å⁻¹ from it, and interpolated smoothly between the calculated directions. The conductivity mass is from the carriers' mean squared speed in those bands, by Boltzmann's weights. Their kT is set to two fifths of the phonons' energy, so that a parabolic band's current would be carried at that energy.", "For the coupling and the range of masses, a band is taken as a parabola in each direction, which understates α and the polaron's mass where it flattens further out. Where it doesn't reach the phonons' energy, the parabola is fitted where it comes nearest to that, and is rough. In the coupling, a split-off band counts by its Boltzmann factor at 300 K, or is left out if it's over 0.04 eV away and flat in some direction. A polaron's mass is the conductivity mass times the factor that Feynman's whole solution gives for the ellipsoid that best fits its band.", "The remaining notes are on the crystal's structure and ground state.", "Another structure of this formula, one from the Materials Project in space group R-3, lies 18 meV per atom below the crystal."]}, "run_times": {"this_property": ["r²SCAN DFPT Γ-point phonons, permittivity and Born charges with their ground state (20 atoms, 32 k-points, further k-points of its own for the field's response): 51 s on 16 vCPUs (AMD EPYC).", "r²SCAN single point with band energies, 2 runs (20 atoms, 32 k-points): 22 s (bands at 56 k-points) and 29 s (bands at 99 k-points) on 16 vCPUs (AMD EPYC).", "r²SCAN single point with band energies, 7 runs (20 atoms, 32 k-points): from 11 s (bands at 1 k-point) to 22 s (bands at 15 k-points) on 4 vCPUs (AMD EPYC), summing to 1.9 min.", "Together these used 35 vCPU-minutes."]}}